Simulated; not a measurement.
{"material": "amorphous SiO₂/largely crystalline HfO₂ with an oxide layer of 75% Tc and 25% Ge", "family": "dipole layers between amorphous silica and largely crystalline hafnia", "design": {"dopant": "Ge", "codopant": "Tc", "share": 75}, "added_cations_1e14_per_cm2": {"Ge": 1.81, "Tc": 5.44}, "method": "Learned potentials made this structure. NEP89 quenched the two films, and PET-MAD relaxed them, and then, with every mass set to 25 u, melted the middle of the stack at 5000 K, held it at 3200 K for 4.5 ps, cooled it to 1400 K in 9 ps and then to 100 K, and relaxed it. r²SCAN at 500 eV (PAW, Γ point, dipole correction) then relaxed it for up to 12 steps, towards 0.12 eV/Å. Atoms tagged 0 stayed where the potentials put them, and those tagged 2 moved as one body. The undoped stacks' and crystalline oxides' values were calculated beforehand in the DFT code, with the same PAW files. A threshold shift is the vacuum step of a blank, which is the same stack with a layer of HfO₂, less this stack's. In trials with Tc alone, no chain of bonds joined the silica to the hafnia in 8 of 11 cells. The shift of such a cell is that of two separate faces with the oxide between them, and not of a bonded gate stack.", "check_against_measurements": "This method missed its check: for six elements, differences between mean shifts were 0.32 V off, where 0.25 was allowed and predicting no change gives 0.44. That supports a large change's direction, and not its size. The other quantities are unchecked. No measured shift was compared for Ge. No measured shift was compared for Tc.", "limits": "There is no silicon channel, gate metal or fixed charge, and the layer was put at the interface by hand. The potentials have no explicit long-range electrostatics. PET-MAD's energies favour large dipoles more than r²SCAN's do, so it probably exaggerates differences between layers. The slab's free faces can set its gap. The melt's height is fixed by an assumed volume for each oxide, which the added thickness mostly repeats.", "note": "This is one small glass. Its step scatters from glass to glass by 0.6 to 1.2 V, depending on the layer, so only the mean of many is a prediction. A state's shares are as the DFT code divides it among the atoms, and another division would give other shares.", "zero_of_the_shifts": "The blank only adds HfO₂ to HfO₂, which should shift nothing, yet its vacuum step lies 0.26 ± 0.05 V from that of the stack with no layer, for an unknown cause. So the zero of these shifts is unsure by about that much, and those from the blank were mostly more negative than the measured ones.", "r2SCAN": {"vacuum_step_hafnia_less_silica_eV": -2.574, "slab_gap_eV": 0.426, "highest_filled_state_shares": {"O": 0.29, "Si": 0.0, "Hf": 0.03, "Ge": 0.0, "Tc": 0.67}, "lowest_empty_state_shares": {"O": 0.5, "Si": 0.0, "Hf": 0.02, "Ge": 0.0, "Tc": 0.48}, "threshold_shift_V": 0.63, "largest_force_left_eV_per_angstrom": 0.067, "dopants": {"Ge": {"effective_coordination_number": 3.94, "oxygen_bond_angstrom": 1.752, "share_of_its_oxygens_on_Si": 0.0, "share_of_its_oxygens_on_Hf": 0.62}, "Tc": {"effective_coordination_number": 3.68, "oxygen_bond_angstrom": 1.728, "share_of_its_oxygens_on_Si": 0.0, "share_of_its_oxygens_on_Hf": 0.33}}, "Si_O_Si_bridges": 48, "oxygens_on_one_Si": 0, "O_O_bonds": 1}, "structure_from_the_learned_potentials": {"cell_angstrom": [10.5, 10.5, 32.0], "elements": "O O O O O Si Si O Si Si Si Si O O O O O O Si O O O Si O Si Si O Si Si O O O O O O Si O O O O Si O O O O Si Si Si O O O Si Si Si O O O O O O O Si O O O Si O O Si Si O O Hf Hf O Hf Hf O Hf O O O O O Hf O O O O Hf O O Hf Hf Hf Hf Hf O Hf O O Hf Hf O O O O O O O O Hf O O Hf O Hf O O O O O Hf O O Hf O O O O O Hf O O O O Hf O Hf O O O Hf O O Ge O Tc O O Ge O O O O Tc Tc O O O O O O O Tc O O O O Tc O O O O O Tc O", "tags": "111000101010110100111100010011000101110011101011010100111101110001110000212121122211121111122121111122212111222222222221211111122122211121121222111111111111111111111111111111111", "positions_angstrom": [[7.357, 0.663, 10.034], [1.226, 7.933, 9.797], [9.756, 8.643, 12.837], [3.056, 2.138, 5.462], [9.836, 2.84, 7.755], [6.588, 8.017, 8.712], [9.487, 7.091, 12.394], [6.633, 6.939, 7.508], [2.777, 8.237, 9.494], [5.746, 5.693, 7.02], [5.762, 3.604, 11.464], [9.728, 3.36, 6.201], [9.415, 9.671, 10.535], [4.622, 4.697, 18.561], [7.892, 8.933, 8.557], [2.618, 0.35, 11.238], [4.562, 0.267, 6.63], [6.863, 2.815, 7.695], [6.546, 6.65, 11.664], [1.76, 2.763, 11.673], [6.81, 2.505, 12.056], [6.559, 7.399, 10.213], [1.737, 2.535, 6.296], [1.404, 1.349, 7.372], [3.181, 6.99, 6.875], [0.637, 6.443, 10.081], [0.522, 5.616, 8.704], [4.098, 9.515, 7.496], [9.458, 10.052, 12.101], [3.755, 9.412, 13.136], [2.936, 9.624, 8.648], [5.341, 8.984, 8.385], [10.031, 4.957, 6.326], [0.172, 0.627, 12.282], [1.696, 6.51, 6.474], [1.273, 1.28, 11.261], [3.627, 8.167, 10.848], [2.701, 6.995, 13.09], [3.284, 7.019, 8.51], [5.412, 4.876, 8.381], [3.819, 0.35, 12.363], [0.577, 1.539, 9.843], [6.421, 5.06, 11.376], [1.871, 3.975, 7.064], [4.335, 3.807, 12.19], [6.883, 3.196, 6.1], [1.64, 5.798, 12.782], [2.938, 3.173, 12.705], [3.531, 8.483, 6.373], [2.207, 4.424, 13.48], [0.426, 2.668, 5.34], [3.846, 7.932, 12.434], [5.512, 3.273, 8.495], [0.095, 1.511, 8.328], [9.724, 6.707, 10.819], [7.894, 6.834, 12.563], [1.592, 5.653, 11.146], [0.107, 6.209, 13.224], [6.562, 4.777, 5.971], [5.327, 0.409, 11.748], [8.001, 0.194, 12.507], [8.494, 10.198, 9.329], [9.449, 0.382, 8.23], [4.343, 6.039, 6.295], [8.344, 2.953, 5.492], [6.863, 0.936, 11.585], [5.425, 2.912, 10.032], [5.31, 7.236, 12.55], [0.892, 5.282, 7.166], [4.426, 1.811, 6.253], [4.299, 2.592, 7.676], [5.72, 2.302, 5.405], [7.39, 1.745, 26.23], [0.364, 2.708, 22.534], [2.137, 0.602, 26.649], [0.384, 7.976, 22.577], [3.889, 1.752, 26.23], [5.775, 4.122, 22.889], [9.2, 10.332, 20.944], [2.134, 5.856, 26.657], [0.386, 3.005, 24.651], [9.137, 8.295, 26.599], [9.13, 6.858, 22.724], [2.147, 9.32, 23.007], [4.494, 2.848, 19.313], [5.642, 0.602, 26.653], [7.91, 0.828, 16.19], [3.848, 9.236, 21.102], [7.294, 6.402, 21.123], [7.424, 2.727, 22.608], [9.09, 1.534, 22.259], [0.384, 5.531, 24.843], [3.885, 7.006, 26.227], [3.848, 2.606, 22.58], [9.138, 9.663, 25.12], [5.499, 5.435, 21.326], [7.346, 7.989, 22.549], [0.446, 6.546, 21.055], [9.18, 5.444, 21.238], [2.17, 4.09, 22.942], [9.135, 5.854, 26.66], [0.386, 1.748, 26.23], [5.638, 9.666, 25.124], [5.606, 9.374, 22.961], [5.637, 5.858, 26.656], [5.612, 6.864, 22.86], [9.136, 8.823, 19.323], [2.092, 6.754, 22.785], [7.389, 0.28, 24.832], [5.636, 3.044, 26.604], [9.138, 3.04, 26.612], [2.136, 9.669, 25.121], [2.134, 8.297, 26.593], [0.386, 8.257, 24.64], [7.388, 7.002, 26.229], [0.386, 0.284, 24.834], [9.136, 4.412, 25.138], [7.396, 3.003, 24.651], [5.633, 8.298, 26.599], [6.24, 1.843, 20.005], [3.888, 8.258, 24.641], [7.927, 3.677, 20.764], [2.197, 10.491, 21.242], [5.749, 1.564, 22.604], [5.825, 4.481, 19.395], [5.524, 10.496, 21.127], [9.003, 5.894, 19.18], [7.392, 8.252, 24.643], [3.886, 5.53, 24.844], [0.719, 1.448, 20.551], [3.89, 0.284, 24.837], [5.637, 4.418, 25.135], [2.139, 3.043, 26.604], [7.347, 9.539, 21.103], [9.085, 4.084, 23.008], [6.852, 7.504, 18.471], [0.385, 7.004, 26.226], [0.72, 6.995, 18.118], [3.852, 7.896, 22.61], [9.136, 0.597, 26.65], [9.143, 9.365, 22.927], [7.389, 5.53, 24.843], [2.134, 4.416, 25.133], [3.889, 3.005, 24.648], [2.036, 7.908, 15.933], [7.759, 2.519, 19.408], [7.742, 3.23, 17.818], [0.846, 2.011, 18.772], [2.063, 1.534, 22.707], [8.884, 1.212, 19.455], [3.772, 9.393, 18.645], [3.84, 1.345, 20.876], [2.851, 1.711, 15.792], [3.903, 3.892, 21.057], [0.464, 9.379, 21.096], [4.271, 0.948, 16.229], [8.019, 2.505, 16.123], [5.301, 9.968, 19.161], [2.562, 5.382, 16.798], [2.184, 5.269, 19.631], [9.532, 2.937, 15.541], [0.382, 4.123, 21.162], [3.44, 1.692, 13.25], [3.509, 7.666, 18.386], [2.005, 5.369, 21.268], [10.454, 3.404, 18.521], [3.816, 6.45, 21.13], [3.869, 9.832, 16.849], [5.283, 0.755, 14.914], [2.194, 6.947, 17.294], [2.517, 2.543, 18.63], [2.352, 10.226, 19.188], [5.04, 1.918, 17.479], [0.489, 0.981, 17.514], [6.832, 3.102, 15.094], [8.527, 7.434, 18.423], [8.927, 7.504, 16.798]]}, "structure_after_r2SCAN": {"cell_angstrom": [10.5, 10.5, 32.0], "elements": "O O O O O Si Si O Si Si Si Si O O O O O O Si O O O Si O Si Si O Si Si O O O O O O Si O O O O Si O O O O Si Si Si O O O Si Si Si O O O O O O O Si O O O Si O O Si Si O O Hf Hf O Hf Hf O Hf O O O O O Hf O O O O Hf O O Hf Hf Hf Hf Hf O Hf O O Hf Hf O O O O O O O O Hf O O Hf O Hf O O O O O Hf O O Hf O O O O O Hf O O O O Hf O Hf O O O Hf O O Ge O Tc O O Ge O O O O Tc Tc O O O O O O O Tc O O O O Tc O O O O O Tc O", "tags": "111000101010110100111100010011000101110011101011010100111101110001110000212121122211121111122121111122212111222222222221211111122122211121121222111111111111111111111111111111111", "positions_angstrom": [[7.371, 0.643, 10.055], [1.25, 7.92, 9.829], [9.801, 8.617, 12.822], [3.056, 2.138, 5.462], [9.836, 2.84, 7.755], [6.588, 8.017, 8.712], [9.517, 7.066, 12.389], [6.633, 6.939, 7.508], [2.792, 8.237, 9.498], [5.746, 5.693, 7.02], [5.801, 3.584, 11.465], [9.728, 3.36, 6.201], [9.439, 9.656, 10.524], [5.05, 4.377, 19.299], [7.892, 8.933, 8.557], [2.692, 0.364, 11.266], [4.562, 0.267, 6.63], [6.863, 2.815, 7.695], [6.567, 6.639, 11.659], [1.812, 2.729, 11.726], [6.878, 2.508, 12.047], [6.574, 7.395, 10.214], [1.737, 2.535, 6.296], [1.404, 1.349, 7.372], [3.181, 6.99, 6.875], [0.663, 6.424, 10.086], [0.522, 5.616, 8.704], [4.098, 9.515, 7.496], [9.505, 10.029, 12.089], [3.799, 9.391, 13.159], [2.936, 9.624, 8.648], [5.341, 8.984, 8.385], [10.031, 4.957, 6.326], [0.23, 0.589, 12.27], [1.696, 6.51, 6.474], [1.324, 1.264, 11.258], [3.653, 8.178, 10.846], [2.719, 6.988, 13.074], [3.284, 7.019, 8.51], [5.412, 4.876, 8.381], [3.859, 0.347, 12.427], [0.618, 1.535, 9.843], [6.44, 5.049, 11.382], [1.871, 3.975, 7.064], [4.389, 3.735, 12.231], [6.883, 3.196, 6.1], [1.673, 5.776, 12.775], [2.985, 3.136, 12.764], [3.531, 8.483, 6.373], [2.258, 4.418, 13.495], [0.426, 2.668, 5.34], [3.871, 7.924, 12.43], [5.512, 3.273, 8.495], [0.095, 1.511, 8.328], [9.747, 6.681, 10.819], [7.919, 6.83, 12.556], [1.618, 5.618, 11.141], [0.136, 6.178, 13.217], [6.562, 4.777, 5.971], [5.378, 0.426, 11.837], [8.059, 0.18, 12.514], [8.504, 10.188, 9.332], [9.449, 0.382, 8.23], [4.343, 6.039, 6.295], [8.344, 2.953, 5.492], [6.913, 0.93, 11.611], [5.443, 2.91, 10.034], [5.331, 7.218, 12.545], [0.892, 5.282, 7.166], [4.426, 1.811, 6.253], [4.299, 2.592, 7.676], [5.72, 2.302, 5.405], [7.712, 1.293, 26.959], [0.72, 2.326, 23.256], [2.459, 0.149, 27.378], [0.721, 7.561, 23.292], [4.211, 1.3, 26.958], [6.083, 3.697, 23.64], [9.476, 9.917, 21.686], [2.456, 5.403, 27.386], [0.709, 2.553, 25.38], [9.459, 7.843, 27.328], [9.446, 6.453, 23.476], [2.464, 8.906, 23.736], [4.861, 2.511, 19.992], [5.964, 0.149, 27.382], [8.246, 0.657, 16.675], [4.164, 8.892, 21.84], [7.602, 6.028, 21.861], [7.767, 2.316, 23.343], [9.443, 1.13, 22.995], [0.707, 5.078, 25.572], [4.207, 6.553, 26.956], [4.19, 2.226, 23.278], [9.46, 9.21, 25.85], [5.79, 5.059, 22.049], [7.633, 7.582, 23.281], [0.715, 6.201, 21.73], [9.466, 5.071, 21.978], [2.498, 3.658, 23.663], [9.457, 5.401, 27.389], [0.708, 1.296, 26.959], [5.96, 9.214, 25.853], [5.931, 8.954, 23.678], [5.959, 5.405, 27.386], [5.915, 6.433, 23.622], [9.482, 8.41, 20.049], [2.406, 6.343, 23.513], [7.712, -0.172, 25.561], [5.958, 2.591, 27.333], [9.46, 2.588, 27.342], [2.458, 9.217, 25.85], [2.456, 7.844, 27.322], [0.708, 7.804, 25.369], [7.71, 6.55, 26.958], [0.708, -0.169, 25.564], [9.459, 3.96, 25.867], [7.718, 2.551, 25.38], [5.955, 7.845, 27.328], [6.539, 1.435, 20.588], [4.21, 7.805, 25.37], [8.244, 3.261, 21.504], [2.526, 10.105, 21.971], [6.11, 1.146, 23.228], [6.246, 4.091, 20.126], [5.816, 10.101, 21.758], [9.316, 5.519, 19.9], [7.714, 7.8, 25.372], [4.208, 5.077, 25.573], [1.121, 1.149, 21.228], [4.212, -0.169, 25.566], [5.959, 3.965, 25.864], [2.461, 2.59, 27.334], [7.626, 9.121, 21.785], [9.401, 3.681, 23.749], [7.137, 7.146, 19.274], [0.707, 6.552, 26.956], [1.109, 6.598, 18.672], [4.157, 7.482, 23.309], [9.458, 0.144, 27.38], [9.421, 8.947, 23.656], [7.711, 5.077, 25.572], [2.456, 3.964, 25.862], [4.211, 2.553, 25.376], [2.258, 7.392, 16.329], [8.086, 2.136, 20.123], [8.163, 2.87, 18.547], [1.282, 1.578, 19.44], [2.393, 1.12, 23.433], [9.19, 0.815, 20.24], [3.97, 9.229, 19.11], [4.15, 0.98, 21.571], [3.171, 1.9, 16.245], [4.313, 3.489, 21.756], [0.771, 9.044, 21.858], [4.481, 0.985, 16.72], [8.442, 2.321, 16.793], [5.478, 9.717, 19.747], [3.02, 5.018, 17.444], [2.625, 4.815, 20.315], [9.997, 2.738, 16.319], [0.643, 3.756, 21.884], [3.471, 1.657, 13.373], [3.83, 7.514, 18.728], [2.231, 4.969, 21.898], [10.904, 2.982, 19.251], [4.193, 6.144, 21.776], [3.912, 9.926, 17.407], [5.448, 0.709, 15.392], [2.536, 6.591, 17.774], [2.946, 2.068, 19.172], [2.571, 9.889, 19.892], [5.386, 1.801, 17.98], [0.763, 0.55, 18.237], [7.331, 3.092, 15.797], [8.806, 7.051, 19.157], [9.172, 7.118, 17.528]]}, "run_times": ["melt and quench of 2 cells with the learned potential PET-MAD, 64 runs (177 atoms): 2,318 to 9,558 s each on 4 vCPUs (AMD EPYC, Intel Xeon).", "r²SCAN relaxation, 124 runs (177 atoms): 171 to 2,116 s each on 16 vCPUs (AMD EPYC, Intel Xeon).", "HSE06 single point, 3 runs (177 atoms): 938 to 993 s each on 16 vCPUs (AMD EPYC)."]}